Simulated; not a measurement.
{"material": "ZrGa on Ge(110)", "family": "metallic compounds on silicon and germanium", "design": {"semiconductor": "Ge", "face": "(110)", "contact": "ZrGa"}, "name": "ZrGa on Ge(110)", "semiconductor": "Ge", "semiconductor_face": "(110)", "contact": "ZrGa", "contact_structure": "relaxed from COD 1522708", "contact_space_group": "I4_1/amd", "spin": "none, so any magnetic order is left out", "terminating_element": null, "segregated_element": null, "method": "Periodic cells of alternating semiconductor and contact, each with two interfaces and its own orientation of the contact, which takes the strain. The learned potential PET-MAD chose each cell's endings and arrangement. Our DFT code then relaxed all but the semiconductor's middle in r²SCAN (PAW, 480 eV). A barrier joins r²SCAN's Fermi level to the bulk's HSE06 band edges through the electrostatic potential in that middle, with spin–orbit coupling in the valence edge. It and the interface energy are means of the cell's two interfaces. The interface energy is against the bulk semiconductor and the strained contact, whose strain energy is the learned potential's, at the chemical potentials given, which are in the middle of any range that is left free, and against the pure element for any added atoms. That with no reservoir has each cell at the potentials that favour it least, of those that the two crystals allow. A relaxation has settled once its forces are under 0.12 eV/Å and the next step promises under 0.03 eV, or once they are under 0.35 eV/Å and two steps have gained under 0.03 eV.", "check_against_measurements": {"summary": "This method failed its comparison with measurements on such contacts. Against published barriers of 12 compound contacts on Si and Ge, half of them sputtered nitrides and most with one reading, it was 0.30 eV off (root mean square). The difference between two contacts was 0.36 eV off, which is worse than the 0.26 eV of predicting none, and had the right sign in only 7 of 18 pairs that differ by 0.2 eV or more. Three of the nitrides, including the worst miss, had an amorphous layer at the interface, which the calculation lacks, but it fails without them too. SiGe and interface energies are unchecked. So these values are this method's, and aren't known to be a real contact's.", "properties": {}}, "known_limit": "In the comparison with measurements, six of the seven contacts on Ge whose electron barriers were calculated under 0.35 eV measure 0.49 to 0.60 eV. So a low calculated electron barrier on Ge, or a high one for holes, is probably not a real contact's.", "notes": ["every interface is clean and at 0 K; the search lets the outer 3 to 4 Å of each crystal mix, which for a reactive metal can take up most or all of the contact, as that may be only 11 Å thick", "the search is short and can miss the lowest arrangement, and the barriers have no image lowering or band bending", "the k-mesh is shifted to leave out the zone's centre, so states at a band's very edge aren't sampled; a negative barrier means that the Fermi level lies in the band, and its size is rough", "VASP supplied the band edges' small steps from the k-mesh to the true extrema, and the spin–orbit shift"], "caution": "Some of these results are doubtful; see the notes after them.", "electron_barrier_eV": 0.59, "hole_barrier_eV": 0.07, "hse06_band_gap_eV": 0.65, "interface_energy_J_per_m2": 0.04, "interface_energy_with_no_reservoir_J_per_m2": 1.07, "values_are": "means over the cells", "cells_without_a_result": 0, "barrier_standard_error_eV": 0.28, "barrier_standard_error_is": "from the difference between a cell's two interfaces", "chemical_potentials_against_the_elements_eV": {"Ge": 0.0, "Zr": -0.73, "Ga": -0.73}, "cells": [{"contact_face": "(001)", "contact_strains_percent": [3.6, -2.3], "area_angstrom2": 91.1, "formula": "Ga36Ge102Zr52", "electron_barrier_eV": 0.59, "hole_barrier_eV": 0.07, "interface_energy_J_per_m2": 0.04, "rough_electron_barriers_at_the_semiconductors_upper_and_lower_faces_from_the_field_in_its_middle_eV": [0.87, 0.31], "depth_of_the_deepest_atom_whose_bonding_differs_from_the_bulks_angstrom": 4.1, "k_mesh": [6, 2, 1], "largest_force_eV_per_angstrom": 0.101, "relaxation_settled": true, "thickest_mixed_layer_angstrom": 2.6, "contact_atoms": 88, "contact_atoms_over_3.6_angstrom_from_the_semiconductors": 60, "structure_from_the_learned_potential": {"lattice_angstrom": [[0.0, 5.676, 0.0], [-16.053, 0.0, 0.0], [-0.048, -1.215, 43.905]], "species": ["Ga", "Ga", "Ga", "Ga", "Ga", "Ga", "Zr", "Zr", "Zr", "Zr", "Zr", "Zr", "Zr", "Zr", "Zr", "Zr", "Zr", "Zr", "Ge", "Ge", "Ge", "Ge", "Ge", "Ge", "Ge", "Ge", "Ge", "Ge", "Ge", "Zr", "Ge", "Zr", "Ge", "Ge", "Ge", "Ge", "Ge", "Ge", "Ge", "Ge", "Ge", "Ge", "Ge", "Ge", "Ge", "Ge", "Ge", "Ge", "Ge", "Ge", "Ge", "Ge", "Ge", "Ge", "Ge", "Ge", "Ge", "Ge", "Ge", "Ge", "Ge", "Ge", "Ge", "Ge", "Ge", "Ge", "Ge", "Ge", "Ge", "Ge", "Ge", "Ge", "Ge", "Ge", "Ge", "Ge", "Ge", "Ge", "Ge", "Ge", "Ge", "Ge", "Ge", "Ge", "Ge", "Ge", "Ge", "Ge", "Ge", "Ge", "Ge", "Ge", "Ge", "Ge", "Ge", "Ge", "Ge", "Ge", "Ge", "Ge", "Ge", "Ge", "Ge", "Ge", "Ge", "Ge", "Ge", "Ge", "Zr", "Ge", "Ge", "Ge", "Ge", "Zr", "Ge", "Ge", "Ge", "Ge", "Ge", "Ge", "Ge", "Ge", "Ge", "Ge", "Zr", "Zr", "Zr", "Zr", "Zr", "Zr", "Zr", "Zr", "Zr", "Zr", "Zr", "Zr", "Ga", "Ga", "Ga", "Ga", "Ga", "Ga", "Ga", "Ga", "Ga", "Ga", "Ga", "Ga", "Zr", "Zr", "Zr", "Zr", "Zr", "Zr", "Zr", "Zr", "Zr", "Zr", "Zr", "Zr", "Ga", "Ga", "Ga", "Ga", "Ga", "Ga", "Ga", "Ga", "Ga", "Ga", "Ga", "Ga", "Zr", "Zr", "Zr", "Zr", "Zr", "Zr", "Zr", "Zr", "Zr", "Zr", "Zr", "Zr", "Ga", "Ga", "Ga", "Ga", "Ga", "Ga"], "cartesian_positions_angstrom": [[-13.026, 5.009, -15.783], [-4.994, 2.126, -15.804], [-2.316, 4.964, -15.803], [-7.668, 4.976, -15.783], [-15.698, 2.164, -15.773], [-10.35, 2.161, -15.766], [-2.325, 2.115, -15.188], [-15.695, 5.018, -15.156], [-10.354, 5.007, -15.126], [-7.659, 2.125, -15.131], [-4.981, 4.959, -15.125], [-13.038, 2.174, -15.077], [-12.98, 5.105, -12.966], [-5.032, 2.057, -12.977], [-2.383, 4.996, -12.985], [-7.703, 4.972, -12.959], [-10.313, 2.162, -12.936], [-15.635, 2.157, -12.924], [-2.322, 2.206, -12.528], [-15.688, 4.945, -12.472], [-10.338, 4.941, -12.383], [-7.663, 2.193, -12.381], [-5.044, 4.809, -12.346], [-12.969, 2.368, -12.267], [-1.073, 4.699, -10.384], [-11.827, 5.673, -10.311], [-14.335, 1.256, -10.289], [-3.944, 0.354, -10.349], [-1.104, 1.579, -10.351], [-3.615, 3.161, -10.284], [-6.235, 1.565, -10.253], [-14.23, 4.142, -10.23], [-8.118, 5.558, -10.194], [-9.93, 1.597, -10.17], [-12.008, 4.275, -8.117], [-6.042, 2.882, -8.087], [-1.907, 2.753, -8.064], [-10.017, 2.833, -8.058], [-8.042, 4.308, -8.074], [-13.994, 2.717, -8.016], [-16.032, 4.265, -8.021], [-4.028, 4.388, -8.011], [-14.047, 1.419, -6.02], [-10.033, 1.419, -6.02], [-6.02, 1.419, -6.02], [-2.007, 1.419, -6.02], [-12.04, 0.0, -6.02], [-8.027, 0.0, -6.02], [-4.013, 0.0, -6.02], [0.0, 0.0, -6.02], [-12.04, 4.257, -4.013], [-8.027, 4.257, -4.013], [-4.013, 4.257, -4.013], [0.0, 4.257, -4.013], [-10.033, 2.838, -4.013], [-6.02, 2.838, -4.013], [-2.007, 2.838, -4.013], [-14.047, 2.838, -4.013], [-10.033, 1.419, -2.007], [-6.02, 1.419, -2.007], [-2.007, 1.419, -2.007], [-14.047, 1.419, -2.007], [-8.027, 0.0, -2.007], [-4.013, 0.0, -2.007], [0.0, 0.0, -2.007], [-12.04, 0.0, -2.007], [-8.027, 4.257, 0.0], [-4.013, 4.257, 0.0], [0.0, 4.257, 0.0], [-12.04, 4.257, 0.0], [-6.02, 2.838, 0.0], [-2.007, 2.838, 0.0], [-14.047, 2.838, 0.0], [-10.033, 2.838, 0.0], [-6.02, 1.419, 2.007], [-2.007, 1.419, 2.007], [-14.047, 1.419, 2.007], [-10.033, 1.419, 2.007], [-4.013, 0.0, 2.007], [0.0, 0.0, 2.007], [-12.04, 0.0, 2.007], [-8.027, 0.0, 2.007], [-4.013, 4.257, 4.013], [0.0, 4.257, 4.013], [-12.04, 4.257, 4.013], [-8.027, 4.257, 4.013], [-2.007, 2.838, 4.013], [-14.047, 2.838, 4.013], [-10.033, 2.838, 4.013], [-6.02, 2.838, 4.013], [-2.007, 1.419, 6.02], [-14.047, 1.419, 6.02], [-10.033, 1.419, 6.02], [-6.02, 1.419, 6.02], [0.0, 0.0, 6.02], [-12.04, 0.0, 6.02], [-8.027, 0.0, 6.02], [-4.013, 0.0, 6.02], [-11.972, 4.102, 7.954], [-16.317, 4.651, 8.175], [-6.088, 2.844, 8.126], [-8.078, 4.385, 8.114], [-13.856, 2.476, 8.286], [-4.088, 4.279, 8.151], [-2.013, 2.879, 8.003], [-1.641, 0.79, 9.366], [-9.832, 2.575, 8.201], [-12.053, 0.731, 9.277], [-10.386, 4.182, 10.416], [-15.893, 0.719, 11.184], [-6.292, 1.59, 10.341], [-3.852, -0.043, 10.326], [-8.651, 0.636, 9.931], [-15.65, 3.333, 10.445], [-13.554, 5.281, 10.819], [-12.888, 2.82, 10.958], [-7.673, 3.74, 11.101], [-2.331, 3.67, 11.178], [-9.14, 2.427, 12.69], [-1.064, 5.07, 12.911], [-11.76, 5.208, 12.765], [-3.71, 2.254, 12.772], [-6.398, 5.222, 12.761], [-14.383, 2.324, 12.923], [-3.751, 5.119, 13.284], [-9.084, 5.289, 13.272], [-6.391, 2.367, 13.244], [-1.031, 2.245, 13.422], [-11.687, 2.379, 13.475], [-14.427, 5.112, 13.497], [-9.065, 2.391, 15.498], [-1.02, 5.145, 15.611], [-11.74, 5.183, 15.536], [-3.697, 2.337, 15.54], [-6.402, 5.199, 15.516], [-14.406, 2.289, 15.605], [-3.716, 5.179, 16.153], [-9.071, 5.214, 16.153], [-6.39, 2.361, 16.132], [-1.031, 2.316, 16.232], [-11.73, 2.344, 16.248], [-14.398, 5.144, 16.274], [-13.063, 0.908, 17.881], [-10.391, 3.785, 17.834], [-2.381, 0.906, 17.844], [-15.746, 3.731, 17.884], [-7.728, 0.951, 17.798], [-5.053, 3.767, 17.801], [-15.752, 0.9, 18.543], [-13.062, 3.748, 18.55], [-5.058, 0.928, 18.486], [-2.385, 3.748, 18.509], [-10.383, 0.936, 18.521], [-7.72, 3.782, 18.486], [-13.071, 0.924, 20.689], [-10.397, 3.772, 20.662], [-2.374, 0.916, 20.66], [-15.748, 3.753, 20.687], [-7.725, 0.933, 20.637], [-5.051, 3.761, 20.636], [-15.75, 0.918, 21.358], [-13.07, 3.766, 21.364], [-5.052, 0.923, 21.322], [-2.376, 3.753, 21.336], [-10.394, 0.937, 21.348], [-7.722, 3.772, 21.326], [-14.41, 5.181, 22.994], [-11.73, 2.351, 22.991], [-3.714, 5.174, 22.962], [-1.037, 2.337, 22.979], [-9.056, 5.188, 22.973], [-6.386, 2.343, 22.96], [-14.41, 2.345, 23.67], [-11.73, 5.192, 23.67], [-3.714, 2.336, 23.647], [-1.037, 5.174, 23.656], [-9.055, 2.352, 23.66], [-6.384, 5.181, 23.65], [-1.026, 2.343, 25.801], [-14.401, 5.197, 25.815], [-6.388, 2.335, 25.798], [-3.708, 5.172, 25.792], [-11.727, 2.366, 25.819], [-9.058, 5.189, 25.808], [-1.025, 5.185, 26.466], [-14.403, 2.356, 26.491], [-6.381, 5.171, 26.471], [-3.71, 2.34, 26.462], [-11.733, 5.21, 26.493], [-9.057, 2.35, 26.488]]}, "structure_relaxed_in_r2scan": {"lattice_angstrom": [[0.0, 5.676, 0.0], [-16.053, 0.0, 0.0], [-0.044, -1.23, 43.856]], "species": ["Ga", "Ga", "Ga", "Ga", "Ga", "Ga", "Zr", "Zr", "Zr", "Zr", "Zr", "Zr", "Zr", "Zr", "Zr", "Zr", "Zr", "Zr", "Ge", "Ge", "Ge", "Ge", "Ge", "Ge", "Ge", "Ge", "Ge", "Ge", "Ge", "Zr", "Ge", "Zr", "Ge", "Ge", "Ge", "Ge", "Ge", "Ge", "Ge", "Ge", "Ge", "Ge", "Ge", "Ge", "Ge", "Ge", "Ge", "Ge", "Ge", "Ge", "Ge", "Ge", "Ge", "Ge", "Ge", "Ge", "Ge", "Ge", "Ge", "Ge", "Ge", "Ge", "Ge", "Ge", "Ge", "Ge", "Ge", "Ge", "Ge", "Ge", "Ge", "Ge", "Ge", "Ge", "Ge", "Ge", "Ge", "Ge", "Ge", "Ge", "Ge", "Ge", "Ge", "Ge", "Ge", "Ge", "Ge", "Ge", "Ge", "Ge", "Ge", "Ge", "Ge", "Ge", "Ge", "Ge", "Ge", "Ge", "Ge", "Ge", "Ge", "Ge", "Ge", "Ge", "Ge", "Ge", "Ge", "Ge", "Zr", "Ge", "Ge", "Ge", "Ge", "Zr", "Ge", "Ge", "Ge", "Ge", "Ge", "Ge", "Ge", "Ge", "Ge", "Ge", "Zr", "Zr", "Zr", "Zr", "Zr", "Zr", "Zr", "Zr", "Zr", "Zr", "Zr", "Zr", "Ga", "Ga", "Ga", "Ga", "Ga", "Ga", "Ga", "Ga", "Ga", "Ga", "Ga", "Ga", "Zr", "Zr", "Zr", "Zr", "Zr", "Zr", "Zr", "Zr", "Zr", "Zr", "Zr", "Zr", "Ga", "Ga", "Ga", "Ga", "Ga", "Ga", "Ga", "Ga", "Ga", "Ga", "Ga", "Ga", "Zr", "Zr", "Zr", "Zr", "Zr", "Zr", "Zr", "Zr", "Zr", "Zr", "Zr", "Zr", "Ga", "Ga", "Ga", "Ga", "Ga", "Ga"], "cartesian_positions_angstrom": [[-13.042, 5.015, -15.746], [-4.996, 2.118, -15.772], [-2.324, 4.949, -15.753], [-7.665, 4.951, -15.747], [-15.711, 2.171, -15.733], [-10.368, 2.185, -15.729], [-2.331, 2.093, -15.095], [-15.712, 5.031, -15.071], [-10.362, 5.05, -15.088], [-7.667, 2.087, -15.082], [-4.982, 4.965, -15.057], [-13.055, 2.167, -15.028], [-12.992, 5.11, -12.914], [-5.057, 2.043, -12.945], [-2.402, 4.98, -12.93], [-7.727, 4.941, -12.91], [-10.316, 2.215, -12.87], [-15.651, 2.2, -12.889], [-2.369, 2.169, -12.432], [-15.68, 5.003, -12.381], [-10.341, 4.968, -12.372], [-7.69, 2.196, -12.352], [-5.075, 4.774, -12.285], [-12.976, 2.372, -12.26], [-1.093, 4.83, -10.286], [-11.798, 5.554, -10.256], [-14.24, 1.147, -10.332], [-3.994, 0.382, -10.34], [-1.017, 1.705, -10.271], [-3.692, 3.143, -10.246], [-6.27, 1.617, -10.23], [-14.213, 4.066, -10.221], [-8.088, 5.579, -10.159], [-9.961, 1.542, -10.136], [-12.01, 4.239, -8.07], [-6.025, 2.898, -8.061], [-1.96, 2.766, -8.059], [-10.006, 2.814, -8.043], [-8.039, 4.306, -8.056], [-13.958, 2.638, -8.065], [-16.049, 4.212, -8.01], [-4.064, 4.458, -8.054], [-14.047, 1.419, -6.02], [-10.033, 1.419, -6.02], [-6.02, 1.419, -6.02], [-2.007, 1.419, -6.02], [-12.04, 0.0, -6.02], [-8.027, 0.0, -6.02], [-4.013, 0.0, -6.02], [0.0, 0.0, -6.02], [-12.04, 4.257, -4.013], [-8.027, 4.257, -4.013], [-4.013, 4.257, -4.013], [0.0, 4.257, -4.013], [-10.033, 2.838, -4.013], [-6.02, 2.838, -4.013], [-2.007, 2.838, -4.013], [-14.047, 2.838, -4.013], [-10.033, 1.419, -2.007], [-6.02, 1.419, -2.007], [-2.007, 1.419, -2.007], [-14.047, 1.419, -2.007], [-8.027, 0.0, -2.007], [-4.013, 0.0, -2.007], [0.0, 0.0, -2.007], [-12.04, 0.0, -2.007], [-8.027, 4.257, 0.0], [-4.013, 4.257, 0.0], [0.0, 4.257, 0.0], [-12.04, 4.257, 0.0], [-6.02, 2.838, 0.0], [-2.007, 2.838, 0.0], [-14.047, 2.838, 0.0], [-10.033, 2.838, 0.0], [-6.02, 1.419, 2.007], [-2.007, 1.419, 2.007], [-14.047, 1.419, 2.007], [-10.033, 1.419, 2.007], [-4.013, 0.0, 2.007], [0.0, 0.0, 2.007], [-12.04, 0.0, 2.007], [-8.027, 0.0, 2.007], [-4.013, 4.257, 4.013], [0.0, 4.257, 4.013], [-12.04, 4.257, 4.013], [-8.027, 4.257, 4.013], [-2.007, 2.838, 4.013], [-14.047, 2.838, 4.013], [-10.033, 2.838, 4.013], [-6.02, 2.838, 4.013], [-2.007, 1.419, 6.02], [-14.047, 1.419, 6.02], [-10.033, 1.419, 6.02], [-6.02, 1.419, 6.02], [0.0, 0.0, 6.02], [-12.04, 0.0, 6.02], [-8.027, 0.0, 6.02], [-4.013, 0.0, 6.02], [-11.996, 4.102, 7.926], [-16.282, 4.684, 8.19], [-6.083, 2.852, 8.125], [-8.078, 4.387, 8.101], [-13.858, 2.454, 8.302], [-4.069, 4.28, 8.145], [-1.974, 2.91, 8.01], [-1.663, 0.768, 9.309], [-9.856, 2.623, 8.154], [-11.917, 0.699, 9.233], [-10.434, 4.218, 10.389], [-15.917, 0.606, 11.147], [-6.365, 1.658, 10.336], [-3.841, -0.072, 10.321], [-8.652, 0.631, 9.873], [-15.727, 3.259, 10.414], [-13.399, 5.437, 10.933], [-12.97, 2.895, 10.955], [-7.734, 3.753, 11.109], [-2.361, 3.63, 11.175], [-9.145, 2.402, 12.74], [-1.089, 5.06, 12.94], [-11.722, 5.125, 12.859], [-3.734, 2.262, 12.812], [-6.419, 5.211, 12.788], [-14.443, 2.287, 12.925], [-3.768, 5.103, 13.265], [-9.073, 5.268, 13.297], [-6.416, 2.374, 13.25], [-1.067, 2.231, 13.41], [-11.712, 2.319, 13.438], [-14.459, 5.053, 13.487], [-9.085, 2.375, 15.527], [-1.027, 5.112, 15.62], [-11.763, 5.167, 15.566], [-3.712, 2.331, 15.562], [-6.404, 5.208, 15.52], [-14.418, 2.245, 15.593], [-3.722, 5.17, 16.159], [-9.078, 5.203, 16.176], [-6.402, 2.358, 16.148], [-1.044, 2.289, 16.241], [-11.747, 2.329, 16.25], [-14.411, 5.111, 16.289], [-13.074, 0.888, 17.869], [-10.402, 3.77, 17.824], [-2.386, 0.879, 17.834], [-15.753, 3.697, 17.873], [-7.737, 0.945, 17.789], [-5.066, 3.767, 17.793], [-15.761, 0.871, 18.551], [-13.073, 3.728, 18.562], [-5.066, 0.926, 18.505], [-2.395, 3.726, 18.522], [-10.392, 0.925, 18.537], [-7.729, 3.777, 18.516], [-13.078, 0.917, 20.679], [-10.405, 3.763, 20.65], [-2.381, 0.908, 20.651], [-15.748, 3.74, 20.679], [-7.73, 0.925, 20.627], [-5.055, 3.746, 20.624], [-15.758, 0.904, 21.38], [-13.074, 3.757, 21.388], [-5.056, 0.91, 21.352], [-2.379, 3.742, 21.361], [-10.399, 0.928, 21.374], [-7.728, 3.761, 21.358], [-14.416, 5.176, 22.976], [-11.736, 2.345, 22.974], [-3.719, 5.16, 22.944], [-1.044, 2.326, 22.961], [-9.06, 5.179, 22.956], [-6.389, 2.331, 22.945], [-14.421, 2.342, 23.687], [-11.737, 5.187, 23.686], [-3.714, 2.319, 23.673], [-1.043, 5.161, 23.681], [-9.06, 2.343, 23.683], [-6.388, 5.165, 23.671], [-1.033, 2.335, 25.796], [-14.417, 5.187, 25.806], [-6.389, 2.315, 25.784], [-3.71, 5.158, 25.785], [-11.738, 2.365, 25.805], [-9.066, 5.173, 25.801], [-1.035, 5.173, 26.502], [-14.412, 2.348, 26.512], [-6.382, 5.152, 26.488], [-3.715, 2.32, 26.492], [-11.747, 5.206, 26.506], [-9.063, 2.336, 26.493]]}}], "notes_on_the_results": {"notes": ["at hole barriers under 0.02 eV the Fermi level is inside r²SCAN's own valence band, whose holes may hold the barrier up", "in its cell the two crystals have mixed, so the interface isn't abrupt: the barrier there is that of the mixed layer found, and not of the contact's own crystal and face, and the interface energy includes the heat of that reaction, as far as this thin cell and short search let it go", "the search could add or remove atoms at the chemical potentials given, as if from a reservoir, and the interface energy includes what that gained; had the two crystals been their only source, with pure elements left over, the same cells would give 1.07 J/m², or less if those elements reacted in turn"]}, "run_times": ["structure search with the learned potential PET-MAD, 2 runs (190 to 196 atoms): 867 to 1,030 s each on 16 vCPUs (AMD EPYC).", "r²SCAN relaxation in our DFT code (190 atoms): 213 s on 60 vCPUs (AMD EPYC).", "r²SCAN single point in our DFT code (190 atoms): 481 s on 60 vCPUs (AMD EPYC)."]}